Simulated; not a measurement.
{"formula": "Ca3AgSn12", "space_group": "P4/mmm", "property": "Mössbauer parameters", "of": {"nucleus": "119Sn"}, "method": {"name": "r²SCAN", "program": "dft", "known_error": "In our tests its isomer shifts missed 27 measured ones by 0.12 mm/s on average, and its splittings were typically a quarter off, and too large for tin(II)."}, "notes": ["The parameters are for atoms at rest. Velocities are for the γ ray of 23.87 keV. The splitting has the sign of eQVzz, for the excited level's tabulated quadrupole moment Q of −132 mb (Stone, IAEA, INDC(NDS)-0833, 2021). A site's number counts its element's sites in the structure's order.", "The isomer shift is against CaSnO₃ or SnO₂, from the density at the nucleus by a straight line that is fitted to the measured shifts of 27 sites. How well it ranks similar crystals hasn't been tested.", "Spin–orbit coupling is left out, which can move the gradients at and beside Sn. In our tests it moved some heavy elements' by next to nothing, and Bi's in Bi₂Se₃ by over half.", "The remaining notes are on the crystal's structure and ground state.", "r²SCAN puts grey tin, the reference for Sn, about 0.1 eV per atom too far below white tin, the metal (against the real difference in Mehl et al., arXiv:2010.07168). So a metal's formation energy can be about 0.1 eV too high for each Sn atom, as our fit to measured intermetallics also finds, with a wide scatter. That changes its energy above the hull only where elemental Sn is a competing phase."], "values": {"sites": {"Sn1": {"isomer_shift_mm_per_s": 2.57, "quadrupole_splitting_mm_per_s": -1.04, "Vzz_1e21_V_per_m2": 12.5, "asymmetry": 0, "Vzz_axis": "along c"}, "Sn2": {"isomer_shift_mm_per_s": 2.87, "quadrupole_splitting_mm_per_s": 0.3, "Vzz_1e21_V_per_m2": -3.63, "asymmetry": 0, "Vzz_axis": "along c"}, "Sn3": {"isomer_shift_mm_per_s": 2.61, "quadrupole_splitting_mm_per_s": -1.27, "Vzz_1e21_V_per_m2": 15.3, "asymmetry": 0, "Vzz_axis": "along c"}, "Sn4": {"isomer_shift_mm_per_s": 2.59, "quadrupole_splitting_mm_per_s": -1.05, "Vzz_1e21_V_per_m2": 12.7, "asymmetry": 0.01, "Vzz_axis": "at right angles to c"}, "Sn5": {"isomer_shift_mm_per_s": 2.77, "quadrupole_splitting_mm_per_s": -0.47, "Vzz_1e21_V_per_m2": 5.56, "asymmetry": 0.25, "Vzz_axis": "at right angles to c"}}, "mean_isomer_shift_mm_per_s": 2.67}, "structure": {"cell": {"a": 4.719, "c": 18.901}, "sites": [["Ca", "1a", 0, 0, 0], ["Ca", "2g", 0, 0, 0.2495], ["Ag", "1b", 0, 0, 0.5], ["Sn", "1c", 0.5, 0.5, 0], ["Sn", "1d", 0.5, 0.5, 0.5], ["Sn", "2h", 0.5, 0.5, 0.254], ["Sn", "4i", 0, 0.5, 0.1258], ["Sn", "4i", 0, 0.5, 0.382]], "relaxed_in": "r²SCAN", "starting_structure": "a calculated one from the Alexandria database"}, "ground_state": {"method": "r²SCAN", "program": "dft", "energy_above_hull_meV_per_atom": 122, "magnetic_order": "none"}, "notes_on_the_results": {"notes": ["At Sn2, a coarser mesh of k-points changes the quadrupole splitting by 0.02 mm/s.", "By Löwdin's projections, Sn1's valence shell holds 1.57 s and 2.55 p electrons, of which the p orbital along the axis of Vzz holds 0.73 electrons, and the two across it 0.91 each on average; Sn3's valence shell holds 1.59 s and 2.56 p electrons, of which the p orbital along the axis of Vzz holds 0.71 electrons, and the two across it 0.93 each on average; Sn4's valence shell holds 1.58 s and 2.55 p electrons, of which the p orbital along the axis of Vzz holds 0.73 electrons, and the two across it 0.91 each on average. These counts move charge from anions to cations, so they compare only between sites with like neighbours, and to about 0.03 electron. In our tests such counts followed large changes of a gradient, but not always those of about 10%. In a few test crystals an s electron was worth about +3.6 mm/s of shift, and a p electron −0.4."]}, "run_times": {"this_property": ["r²SCAN single point with electric field gradients, 2 runs (16 atoms): 9 s (256 k-points) and 19 s (484 k-points) on 16 vCPUs (AMD EPYC).", "r²SCAN single point (16 atoms, 512 k-points): 23 s on 16 vCPUs (AMD EPYC).", "Together these used 14 vCPU-minutes."]}}